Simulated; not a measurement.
{"material": "amorphous Ta₅₅Hf₂₇Zr₁₀Nb₈ oxide", "family": "optical oxide films and glasses", "design": {"base": "Ta", "second": "Hf", "second_percent": 27, "third": "Nb", "third_percent": 8, "fourth": "Zr", "fourth_percent": 10}, "nominal_atomic_percent": {"Hf": 8.14, "Nb": 2.41, "O": 69.83, "Ta": 16.59, "Zr": 3.02}, "method": "One cell of this glass, which learned potentials quenched from the melt and DFT then relaxed. One cell's values scatter about the glass's. Springs kept the hot anions from pairing. So fast a quench leaves more disorder than a real glass has, and the composition may really crystallise or unmix. VASP then calculated the cells in r²SCAN+rVV10 at one k-point, without spin. A cell counts as relaxed if no force is over 0.15 eV/Å. A learned potential proposes how the ions follow a strain or a field, and directions in which it slides are pinned. That can leave one cell's modulus a fifth too high. The moduli are Voigt's averages, an upper bound. Neighbours are counted within 1.32 times the cation's usual distance to its three nearest anions, and their means are over the cations. The mean bond length averages each kind of bond's median. The formation energy is from the elements' crystals and molecules, whose runs had their own cutoff and k-meshes, with no correction. The electrons' responses are plain r²SCAN's. The spectrum is of independent electrons on a finer mesh, with the empty bands raised by HSE06's shift. Tauc's line is fitted where α is 30,000 to 200,000 per cm, and no gap is given where it ends well below the cells' lowest transitions. The index is at 633 nm, from ε∞ in a finite field, with that spectrum's dispersion.", "check_against_measurements": {"summary": "Against measurements on dense films and bulk glasses of oxides and oxynitrides, this method's mean error, and its root-mean-square error in a change, were: density 1% low and 5% (45 cases); Young's modulus 18% low and 21% (29 cases); index 1% high and 3% (34 cases); dielectric constant κ 3% low and 37% (76 cases); Tauc gap 13% low and 23% (31 cases, and 1 with no value). Over amorphous materials of all sorts, they were 1% high and 2% for 50 bond lengths, and 1% high and 13% for 53 coordination numbers. No formation energy or thermal conductivity was compared.", "properties": {"density": {"bar": "met", "least_change_taken_as_resolved": "12%"}, "Young's modulus": {"bar": "missed, with an error in a change of 21% (23% among films), against a bar of 11% and 64% for predicting no change", "least_change_taken_as_resolved": "26%"}, "refractive index": {"bar": "missed, with an error in a change of 4.1% among films, against a bar of 3.5% and 19% for predicting no change", "least_change_taken_as_resolved": "7%"}, "dielectric constant κ": {"bar": "missed, with an error in a change of 37% (45% among films), against a bar of 15% and 90% for predicting no change", "least_change_taken_as_resolved": "57%"}, "Tauc gap": {"bar": "missed, with an error in a change of 23%, against a bar of 9% and 39% for predicting no change", "least_change_taken_as_resolved": "26%"}, "mean bond length": {"bar": "missed, with an error in a change of 2.7% among films, against a bar of 2% and 22% for predicting no change", "least_change_taken_as_resolved": "4%"}, "mean coordination number": {"bar": "missed, with an error in a change of 13% (15% among films), against a bar of 10% and 69% for predicting no change", "least_change_taken_as_resolved": "17%"}}}, "atoms_in_the_cell": {"Hf": 8, "Nb": 3, "O": 72, "Ta": 17, "Zr": 3}, "density_g_per_cm3": 7.358, "youngs_modulus_gpa": 97.768, "mean_coordination": 5.903, "mean_bond_length_angstrom": 2.011, "formation_energy_ev_per_atom": -3.225, "static_dielectric_constant": 18.489, "refractive_index": 2.113, "tauc_gap_ev": 4.582, "bulk_modulus_gpa": 83.007, "shear_modulus_gpa": 37.497, "electronic_dielectric_constant": 4.289, "hse06_gap_between_levels_at_gamma_ev": 4.656, "failures": [], "structure_from_the_learned_potential": {"cubic_cell_side_angstrom": 11.24, "positions_angstrom": {"Hf": [[5.742, 2.774, 4.516], [1.228, 1.349, 10.251], [7.292, 5.711, 4.407], [3.881, 9.884, 1.637], [0.872, 2.008, 6.123], [11.114, 1.319, 2.845], [0.739, 7.557, 7.338], [9.672, 3.951, 3.696]], "Nb": [[0.821, 4.008, 0.921], [6.599, 7.205, 7.652], [9.633, 5.057, 7.246]], "O": [[7.218, 7.071, 5.856], [2.86, 1.518, 0.209], [11.084, 0.592, 6.94], [10.632, 6.461, 6.431], [1.072, 7.867, 9.45], [5.042, 6.238, 7.445], [5.578, 5.245, 9.893], [1.641, 5.611, 11.019], [0.526, 10.841, 1.985], [2.231, 9.072, 0.812], [4.003, 8.062, 2.706], [3.719, 9.326, 8.466], [8.963, 4.885, 5.39], [0.025, 7.852, 0.753], [9.727, 0.167, 3.611], [3.592, 7.193, 10.102], [8.47, 0.265, 7.747], [8.702, 3.23, 7.557], [9.292, 7.072, 10.591], [7.217, 1.846, 5.628], [3.67, 2.554, 3.699], [5.156, 0.603, 4.737], [1.93, 8.437, 6.057], [0.469, 2.113, 0.97], [2.9, 0.993, 6.156], [0.788, 3.423, 10.132], [2.418, 3.574, 6.628], [11.033, 5.574, 8.826], [7.498, 0.481, 2.345], [0.182, 4.219, 2.66], [3.286, 4.111, 9.096], [4.527, 5.877, 1.079], [6.553, 7.118, 3.276], [10.631, 0.713, 9.721], [7.308, 2.017, 0.0], [1.436, 7.995, 3.416], [7.46, 9.739, 4.405], [10.891, 9.211, 7.617], [10.046, 8.89, 3.02], [5.696, 2.469, 2.413], [6.891, 7.675, 9.46], [2.085, 5.89, 7.551], [7.158, 4.295, 1.114], [3.328, 6.352, 4.883], [8.381, 9.515, 1.12], [6.229, 9.142, 7.486], [5.734, 0.384, 7.376], [1.391, 1.206, 4.173], [8.836, 5.613, 2.637], [6.703, 10.238, 10.045], [4.592, 9.033, 5.28], [3.962, 0.569, 2.22], [7.569, 3.522, 3.659], [1.771, 2.041, 8.364], [1.598, 10.606, 9.739], [6.305, 2.669, 8.746], [8.253, 4.576, 10.24], [11.229, 3.654, 7.163], [9.417, 2.519, 2.213], [8.205, 5.968, 7.909], [2.91, 10.146, 3.641], [7.233, 7.052, 0.69], [4.144, 10.075, 10.795], [10.462, 5.166, 0.447], [9.251, 9.569, 9.614], [4.217, 0.83, 9.245], [5.701, 9.098, 1.223], [4.851, 3.309, 0.08], [2.637, 3.904, 1.486], [5.559, 4.826, 4.788], [10.698, 2.572, 4.692], [4.9, 3.153, 6.421]], "Ta": [[2.616, 9.104, 10.056], [7.521, 2.274, 1.832], [10.185, 10.825, 8.308], [8.501, 5.618, 0.682], [5.168, 10.469, 8.974], [7.932, 8.837, 10.63], [8.54, 10.154, 2.946], [6.6, 3.671, 10.363], [3.82, 5.463, 10.58], [1.405, 4.219, 8.387], [3.292, 0.706, 4.219], [11.194, 6.658, 10.536], [3.025, 8.177, 4.566], [0.485, 8.97, 2.177], [7.495, 1.847, 7.432], [3.878, 2.444, 1.463], [5.549, 7.322, 1.783]], "Zr": [[3.857, 5.076, 6.3], [6.042, 10.224, 5.727], [3.81, 2.044, 7.718]]}}, "structure_relaxed_by_dft": {"cubic_cell_side_angstrom": 11.19, "positions_angstrom": {"Hf": [[5.724, 2.753, 4.485], [1.18, 1.342, 10.21], [7.242, 5.721, 4.4], [3.9, 9.857, 1.557], [0.891, 1.985, 6.118], [11.082, 1.362, 2.839], [0.685, 7.493, 7.256], [9.623, 3.94, 3.729]], "Nb": [[0.84, 4.013, 0.934], [6.54, 7.157, 7.662], [9.555, 4.987, 7.259]], "O": [[7.145, 7.075, 5.859], [2.813, 1.428, 0.267], [11.099, 0.539, 6.953], [10.576, 6.343, 6.355], [1.07, 7.817, 9.36], [4.981, 6.199, 7.429], [5.593, 5.227, 9.866], [1.633, 5.613, 10.973], [0.492, 10.853, 1.937], [2.214, 9.088, 0.759], [4.01, 8.075, 2.645], [3.66, 9.293, 8.379], [8.844, 4.832, 5.416], [11.173, 7.925, 0.694], [9.718, 0.211, 3.664], [3.578, 7.171, 10.092], [8.451, 0.21, 7.691], [8.65, 3.194, 7.57], [9.229, 7.025, 10.522], [7.218, 1.833, 5.59], [3.647, 2.524, 3.666], [5.151, 0.616, 4.721], [1.846, 8.418, 5.969], [0.44, 2.138, 0.945], [2.909, 0.964, 6.138], [0.802, 3.429, 10.1], [2.405, 3.552, 6.587], [10.967, 5.558, 8.784], [7.489, 0.467, 2.376], [0.209, 4.151, 2.686], [3.297, 4.099, 9.052], [4.54, 5.806, 1.093], [6.548, 7.152, 3.265], [10.523, 0.774, 9.708], [7.324, 1.986, 11.174], [1.452, 7.831, 3.289], [7.488, 9.682, 4.46], [10.733, 9.094, 7.575], [10.091, 8.883, 3.071], [5.681, 2.463, 2.391], [6.808, 7.698, 9.448], [2.063, 5.865, 7.498], [7.12, 4.278, 1.111], [3.316, 6.339, 4.826], [8.393, 9.468, 1.178], [6.153, 9.119, 7.47], [5.724, 0.408, 7.341], [1.405, 1.234, 4.159], [8.796, 5.602, 2.66], [6.7, 10.262, 10.011], [4.523, 9.065, 5.186], [4.038, 0.535, 2.244], [7.53, 3.5, 3.639], [1.773, 2.043, 8.337], [1.499, 10.55, 9.613], [6.238, 2.649, 8.687], [8.277, 4.513, 10.201], [11.167, 3.613, 7.159], [9.385, 2.523, 2.227], [8.136, 5.953, 7.905], [2.749, 10.092, 3.536], [7.221, 7.025, 0.685], [4.129, 10.0, 10.691], [10.437, 5.181, 0.486], [9.231, 9.547, 9.663], [4.191, 0.822, 9.211], [5.725, 9.049, 1.12], [4.846, 3.235, 0.049], [2.671, 3.897, 1.449], [5.515, 4.812, 4.727], [10.644, 2.569, 4.723], [4.897, 3.154, 6.379]], "Ta": [[2.561, 9.059, 9.94], [7.508, 2.248, 1.826], [10.153, 10.753, 8.31], [8.474, 5.583, 0.694], [5.153, 10.406, 8.939], [7.869, 8.831, 10.651], [8.567, 10.112, 3.005], [6.604, 3.632, 10.303], [3.819, 5.427, 10.538], [1.4, 4.206, 8.352], [3.278, 0.663, 4.2], [11.129, 6.657, 10.485], [2.963, 8.148, 4.492], [0.543, 8.973, 2.136], [7.444, 1.786, 7.397], [3.88, 2.405, 1.456], [5.539, 7.287, 1.759]], "Zr": [[3.841, 5.052, 6.233], [6.019, 10.176, 5.704], [3.82, 2.045, 7.701]]}}, "run_times": ["melt and quench on the learned potential PET-MAD-S 1.6 (with VASP's single points, to correct its pressure), 6 runs (96 to 103 atoms): 5,649 to 7,547 s each on 4 vCPUs (AMD EPYC).", "r²SCAN+rVV10 relaxation in VASP, 6 runs (96 to 103 atoms): 512 to 1,317 s each on 16 vCPUs (AMD EPYC, Intel Xeon).", "r²SCAN response to a field in VASP, 4 runs (96 to 103 atoms): 1,163 to 2,489 s each on 16 vCPUs (AMD EPYC, Intel Xeon).", "r²SCAN+rVV10 force constants in VASP, 4 runs (96 to 103 atoms): 473 to 1,091 s each on 16 vCPUs (AMD EPYC, Intel Xeon).", "r²SCAN+rVV10 elastic constants in VASP, 6 runs (96 to 103 atoms): 1,268 to 1,476 s each on 16 vCPUs (AMD EPYC, Intel Xeon).", "HSE06 levels in VASP, 4 runs (96 to 103 atoms): 218 to 370 s each on 16 vCPUs (AMD EPYC, Intel Xeon).", "r²SCAN optical spectrum in VASP, 4 runs (96 to 103 atoms): 590 to 876 s each on 16 vCPUs (AMD EPYC, Intel Xeon)."]}